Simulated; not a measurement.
{"formula": "PuPd5Al2", "space_group": "I4/mmm", "property": "electric field gradients and quadrupole couplings", "method": {"name": "r²SCAN", "program": "our DFT code", "known_error": "In our tests on 74 crystals, none a known magnet or with a U, 83 quadrupole couplings lay typically 10% from the measured ones, but small ones can be far off, and in four salts with nearly degenerate d orbitals Fe's Mössbauer splittings were mostly 1.6 to 3 times too large."}, "notes": ["The gradients are for atoms at rest. Vzz is the tensor's principal value of largest size. A coupling is the size of eQVzz/h, for the isotope's tabulated quadrupole moment Q (Stone, IAEA, INDC(NDS)-0833, 2021). A site's number counts its element's sites in the structure's order.", "Spin–orbit coupling is left out, which can move the gradients at and beside Pu. In our tests it moved some heavy elements' by next to nothing, and Bi's in Bi₂Se₃ by over half.", "The gradients are those of the magnetic state, whose order, uneven filling of the orbitals or slight distortion can give a site a gradient or an asymmetry that the structure's symmetry forbids. Where it makes a site's atoms differ, the largest is given. An NQR line leaves out the hyperfine field of that order, which would split it.", "The remaining notes are on the crystal's structure and ground state.", "A partly filled 5f shell has several states in r²SCAN, and a calculation can end in one that is up to 0.1 eV per atom above the lowest, with another gap and another ranking of the magnetic orders. In our tests, r²SCAN's volumes for metals with moments on plutonium ran from 6% too small to 10% too large.", "The ground state's moments on plutonium are the spins alone, without the orbital moments that spin–orbit coupling brings. The real moments on plutonium, and their order, may be quite different, and in many such metals they vanish.", "DFT can miss strong correlation in the 5f bands of plutonium, so the real states at the Fermi level may be quite different.", "r²SCAN can give a metal moments that are too large, or that the real one lacks, and can choose the wrong order."], "caution": "Some of these results are doubtful; see the notes after them.", "structure": {"cell": {"a": 4.144, "c": 14.986}, "sites": [["Pu", "2a", 0, 0, 0], ["Pd", "2b", 0, 0, 0.5], ["Pd", "8g", 0, 0.5, 0.1466], ["Al", "4e", 0, 0, 0.2532]], "relaxed_in": "r²SCAN", "starting_structure": "a calculated one from the Materials Project"}, "values": {"sites": {"Pu": {"Vzz_1e21_V_per_m2": null}, "Pd1": {"Vzz_1e21_V_per_m2": -13.0, "asymmetry": 0.02, "isotope": "105Pd", "quadrupole_coupling_size_MHz": 208, "highest_NQR_line_MHz": 62.5}, "Pd2": {"Vzz_1e21_V_per_m2": -4.14, "asymmetry": 0.24, "isotope": "105Pd", "quadrupole_coupling_size_MHz": 66.1, "highest_NQR_line_MHz": 19.6}, "Al": {"Vzz_1e21_V_per_m2": -0.48, "asymmetry": 0.01, "Vzz_axis": "along c", "isotope": "27Al", "quadrupole_coupling_size_MHz": 1.69, "highest_NQR_line_MHz": 0.507}}}, "ground_state": {"method": "r²SCAN", "program": "our DFT code", "energy_above_hull_meV_per_atom": 0, "magnetic_order": "antiferromagnetic"}, "notes_on_the_results": {"notes": ["In 10²¹ V/m², Vzz comes out as −6.3 (asymmetry 0.26) at Pu. That isn't given as a value, since the f shell may be partly filled, and this calculation can't be relied on for which of its orbitals are filled.", "By Löwdin's projections, Al's p orbital along the axis of Vzz holds 0.81 electrons, and the two across it 0.71 each on average. These counts move charge from anions to cations, so they compare only between sites with like neighbours, and to about 0.03 electron. In our tests an imbalance of under 0.2 electron followed the gradient poorly.", "The gradient at Pd1 and Pd2 is what is left of large parts that cancel. In our repeats of gradients over 0.3 × 10²¹ V/m² that passed our other checks, our DFT code's and VASP's sizes differed by over a quarter at 3 of 36 sites of Pd and 12 of 55 of Pt.", "At Pd1 and Pd2, a coarser mesh of k-points may change the gradient by up to a quarter, or by 0.04 × 10²¹ V/m² where it is small.", "The remaining notes are on the crystal's structure and ground state.", "In its magnetic order, a distortion strains the crystal by up to 0.3% and shifts atoms by up to 0.01 Å, which is averaged out in the structure that is given."]}, "run_times": {"this_property": ["Our DFT code, r²SCAN single point with electric field gradients, 2 runs (16 atoms, spin-polarised): 84 s (392 k-points) and 2.2 min (768 k-points) on 16 vCPUs (AMD EPYC).", "Our DFT code, r²SCAN single point (16 atoms, 400 k-points, spin-polarised): 1.7 min on 16 vCPUs (AMD EPYC).", "Together these used 85 vCPU-minutes."]}}